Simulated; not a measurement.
{"formula": "Na2In2GeSe6", "space_group": "Cc", "property": "the gap and the moments in HISS, a hybrid with two range separations", "method": {"name": "a middle-range hybrid, starting from the crystal as relaxed in r²SCAN+rVV10", "program": "dft", "run_in": "HISS", "in_general": "HISS has exact exchange only at middle range (Lucero et al., 2012). Spin–orbit coupling and zero-point motion are left out. Allowing for those, in our tests it usually beat HSE06 in main-group semiconductors above 1.5 eV (tetrahedral ones mostly within 0.3), copper and silver halides, and wide-gap ionic crystals, though there it stays too narrow. Narrower gaps were too wide, and transition-metal oxides' by up to 3 eV. The DFT code gives the levels and the moments, and our own scripts find the band edges among them.", "caveats": ["The authors of HISS fitted its three parameters partly to the band gaps of a small set of solids, and this crystal may have been among them."]}, "notes": ["The DFT code calculated the crystal as relaxed in r²SCAN+rVV10, with no atom moved, in HISS, which has exact exchange only at middle range, on PBE: at most 36%, where two electrons are 0.8 Å apart, and none where they meet or are far apart."], "structure": {"cell": {"a": 12.725, "b": 8.096, "c": 12.822, "beta": 108.9}, "sites": [["Na", "4a", 0, 0.0763, 0], ["Na", "4a", 0.2184, 0.3052, 0.67], ["In", "4a", 0.0364, 0.4209, 0.3135], ["In", "4a", 0.3513, 0.0644, 0.0087], ["Ge", "4a", 0.2903, 0.226, 0.2551], ["Se", "4a", 0.0185, 0.2758, 0.4854], ["Se", "4a", 0.2103, 0.0038, 0.8112], ["Se", "4a", 0.213, 0.2578, 0.0636], ["Se", "4a", 0.25, 0.4603, 0.3461], ["Se", "4a", 0.4143, 0.2005, 0.6268], ["Se", "4a", 0.4847, 0.235, 0.2999]], "relaxed_in": "r²SCAN+rVV10", "starting_structure": "a measured one from the Crystallography Open Database"}, "values": {"band_gap_by_HISS_in_eV": 2.74, "excess_of_the_least_direct_gap_over_the_band_gap_by_HISS_in_eV": 0}, "notes_on_the_results": {"notes": ["Band gap (HISS): 2.74 eV, direct, at Γ. The valence bands are as high at a point near k = (0, 0.17, 0), to within 0.01 eV. r²SCAN+rVV10's own gap is 1.82 eV, and its least direct gap is 1.83 eV. Here k is in the reciprocal axes of the conventional cell."]}, "run_times": {"this_calculation": ["HISS single point with band energies (22 atoms, 18 k-points, bands at 5 k-points): 6.2 min on 32 vCPUs (AMD EPYC)."]}}